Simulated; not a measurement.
{"formula": "Sr3In2P4", "space_group": "Pnnm", "property": "point defect", "of": {"defect": "C on P's site", "site": ["P", "4g", 0.2388, 0.5676, 0]}, "method": {"name": "HSE06 supercell at one k-point, with the atoms held where r²SCAN+rVV10 left them after a search in PBEsol, and corrected for its size", "program": "VASP 6.6.1, with our DFT code for the band gap and the permittivities, and pydefect 0.10.1 for the correction"}, "notes": ["Only the nearest neighbours are listed, so longer bonds may be left out."], "caution": "Some of these results are doubtful; see the notes after them.", "structure": {"cell": {"a": 6.849, "b": 16.289, "c": 4.297}, "sites": [["Sr", "2a", 0, 0, 0], ["Sr", "4g", 0.2883, 0.1985, 0], ["In", "4g", 0.1341, 0.4146, 0], ["P", "4g", 0.2388, 0.5676, 0], ["P", "4g", 0.2453, 0.8339, 0]], "relaxed_in": "r²SCAN+rVV10", "starting_structure": "a calculated one from the Materials Project"}, "values": {"host_band_gap_eV": 1.33, "stable_charges": [0, -1], "transition_levels": [{"charges": "0/-1", "above_valence_band_eV": 0.66, "below_conduction_band_eV": 0.67}]}, "ground_state": {"method": "r²SCAN+rVV10", "program": "our DFT code", "energy_above_hull_meV_per_atom": 0, "magnetic_order": "none"}, "notes_on_the_results": {"notes": ["Charges from +1 to −1 were calculated, in a supercell of 72 atoms whose images lie 11.0 Å apart. There, at one mean-value k-point, away from Γ, VASP relaxed nine defect structures with PBEsol, and then, with r²SCAN+rVV10, the best at each charge that the defect held. A relaxation stops, often at its first step in the second functional, once it is predicted to gain under 4 meV more in the first or 8 meV in the second, and that gain is counted. One that runs out of steps may have up to 50 meV left. The size correction (after Kumagai and Oba) uses a static permittivity of 14.8 to 17.5 by axis. Of two sites it is on the one that is lowest at a charge of −1, by 0.28 eV in PBEsol. Its other charges were started only there, and on another site its levels may differ.", "VASP then ran HSE06 on three of the defect's structures and on the perfect cell, with the atoms held. Those are the states that were stable in r²SCAN or might become so, and the hybrid hasn't tested any other charge. The valence-band top is the perfect cell's highest level, moved by r²SCAN's step from its k-point to the true top, and the gap of 1.3 eV is HSE06's by our DFT code.", "As the Fermi level rises through the gap, the defect's charge goes from 0 to −1. (0/−1) lies 0.66 eV above the valence-band top and 0.67 eV below the conduction-band bottom. No positive state was found to be stable in the gap.", "Counting from the valence-band top, the study from r²SCAN+rVV10's energies, in the same gap, has (0/−1) at 0.69 eV.", "At a charge of −1, it has 2 In at 2.28 to 2.31 Å and 4 Sr at 2.82 to 2.86 Å, where P had 2 In at 2.58 Å and 4 Sr at 3.01 to 3.03 Å. At a charge of 0, with one unpaired electron and 78% of the atoms' spin on one C, it has 2 In at 2.32 Å and 4 Sr at 2.88 to 3.01 Å, where P had 2 In at 2.58 Å and 4 Sr at 3.01 to 3.03 Å.", "The remaining notes are on the crystal's structure and ground state.", "Learned potentials relaxed some other structures of this formula and put them higher, and DFT didn't calculate them, so one may still be lower.", "At its size, the gap in r²SCAN+rVV10 is typically 20 to 40% too narrow, by our tests, and can be under half the real one."], "on_the_method": {"known_error": "Only two deep acceptors' levels were checked, which were 0.06 and 0.13 eV deeper than measured."}}, "run_times": {"this_property": ["Our DFT code, r²SCAN single point, 2 runs (18 atoms): 14 s (24 k-points) and 25 s (84 k-points) on 4 vCPUs (AMD EPYC).", "Our DFT code, r²SCAN single point with band energies (18 atoms, 24 k-points, bands at 44 k-points): 10 s on 16 vCPUs (AMD EPYC).", "Our DFT code, r²SCAN single point with band energies (18 atoms, 24 k-points, bands at 4 k-points): 10 s on 4 vCPUs (AMD EPYC).", "Our DFT code, HSE06 single point (18 atoms, 30 k-points): 86 s on 32 vCPUs (AMD EPYC).", "Our DFT code, r²SCAN single point with band energies (18 atoms, 64 k-points, bands at 4 k-points): 21 s on 4 vCPUs (AMD EPYC).", "Our DFT code, r²SCAN DFPT Γ-point phonons, permittivity and Born charges with their ground state (18 atoms, 48 k-points, 234-point k-mesh for the density and further k-points of its own for the field's response): 3.0 min on 16 vCPUs (AMD EPYC).", "pydefect, finite-size charge corrections, 16 runs: 2 to 4 s each on 4 vCPUs (AMD EPYC), summing to 40 s.", "Its runs, timed or not, include those on the perfect crystal, and the semilocal search for the defect's structures."]}}